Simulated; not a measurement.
{"formula": "Ca2FeO4", "space_group": "Cmce", "property": "magnetic moments under pressure", "method": {"name": "r²SCAN+U (U = 2.5 eV on Fe), from cells of slightly less and more volume with the shape and atoms relaxed, at 0 K", "program": "dft", "known_error": "In our tests of r²SCAN on three strongly magnetic metals, the net moment's fall with pressure was within 12% of the measured one in two of them, but three times too small in YFe₂, and in 29 crystals whose d ln m/d ln V was 1 or more, another meta-GGA found no magnetic order in half, and typically differed by a factor of two in the rest."}, "notes": ["The remaining notes are on the crystal's structure and ground state.", "r²SCAN+U can choose the wrong magnetic order, or give one to a crystal that really has none."], "caution": "Some of these results are doubtful; see the notes after them.", "values": {"hydrostatic_bulk_modulus_GPa": 139}, "structure": {"cell": {"a": 5.306, "b": 11.613, "c": 5.419}, "sites": [["Ca", "8f", 0, 0.1435, 0.4843], ["Fe", "4a", 0, 0, 0], ["O", "8e", 0.25, 0.4845, 0.25], ["O", "8f", 0, 0.1639, 0.0462]], "relaxed_in": "r²SCAN+U (U = 2.5 eV on Fe)", "starting_structure": "a calculated one, made by putting other elements into a structure from the Materials Project or the Crystallography Open Database and relaxing it with the learned potential PET-OMat"}, "ground_state": {"method": "r²SCAN+U", "program": "dft", "energy_above_hull_meV_per_atom": 1, "magnetic_order": "antiferromagnetic", "kind_of_order_is_decided_in_this_method": false}, "notes_on_the_results": {"notes": ["With 2% less and more volume (steps of 0.02 in ln V), and the shape and atoms relaxed, in the same magnetic order, the pressure changes by +2.90 and −2.65 GPa, which is a bulk modulus of 139 GPa. Each 1% of volume changes a by 0.38%, b by 0.22% and c by 0.39%.", "The integral of the spin density's size, which is 0.60 μB per atom, changes by −0.47% when squeezed and by +0.47% when stretched, so d ln m/d ln V is 0.23.", "Its elastic constants didn't settle whether the structure is mechanically stable, and these results are for it with its symmetry kept.", "The remaining notes are on the crystal's structure and ground state.", "The magnetic order is undecided, since the lowest states are too close to rank with confidence.", "The crystal comes out as a metal with its U, which suits insulators: a U favours moments, and an order of charges or orbitals that would open a gap can be missed."]}, "run_times": {"this_property": ["r²SCAN+U relaxation in a fixed cell, 6 runs (28 atoms, 144 k-points, spin-polarised): from 27 s (2 steps) to 95 s (4 steps) on 16 vCPUs, summing to 4.7 min."]}}